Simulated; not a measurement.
{"fragment": "Ti(cyclo[CCHCHCHCH])", "formula": "TiC5H4", "face": "C49-TiSi₂(021)", "about": "Part of a network of reactions for the thermal atomic layer deposition of TiSi2 on itself. The slab was cut from the crystal at rev-vdW-DF2's lattice (a = 3.537, b = 13.585, c = 3.572 Å), and is 8.6 Å thick, with its lowest 56% of atoms held and Si outermost. In rev-vdW-DF2 it had the lowest surface energy, by only 0.1%, of 34 endings of 9 low-index faces that aren't polar, each in its smallest cell, at chemical potentials midway between those of the film's equilibria with its two neighbouring solids. In rev-vdW-DF2's tests of this slab with Cl, CO and an adatom, a finer k-mesh than the energies' moved an energy of adsorption by up to 0.010 eV (0.7%), a wider cell (where the site was the same) by 0.01 eV (0.8%), and more held layers by 0.04 eV (3.3%), where the percentages are of those energies' mean size. By rev-vdW-DF2's static energies this ending would take up more Si even at the film's Si-poor limit, so a lone fragment here binds to a face that would probably be partly covered. The solid TiSi2 of a cycle's reactions is the usual form, against which this one's static energy is -0.015 eV an atom in rev-vdW-DF2. The film is taken to be this form of the crystal, though it may grow in another, or be amorphous.", "method": "Plane-wave PAW DFT. rev-vdW-DF2 made the structures and vibrations, from starts that learned potentials proposed, and r²SCAN+rVV10, optB88-vdW and RPBE are single points on those structures. optB88-vdW is close kin to rev-vdW-DF2, so their agreement shows little, and RPBE has no dispersion, so it binds large fragments too weakly. A star marks what is adsorbed. Each fragment is alone in its cell on a clean face, where a film that grows is crowded and rough. Energies are electronic, with no zero-point energy unless they say so. The slab is Ti30Si60, with its lowest 50 atoms held, in a cell of 1.36 nm² by 25 Å, with a dipole correction. Its k-mesh is 2×2 shifted for structures and 3×3 for energies, which are extrapolated from a Gaussian smearing of 0.2 eV. Each energy had a search for lower electronic states. rev-vdW-DF2's also tested for a magnet, and the other methods have spin only where it found one. Free molecules and solids were relaxed in rev-vdW-DF2 too, in cells and meshes of their own, and each method has one cutoff for them and the slab. Atoms count as bonded within 1.22 times the sum of their covalent radii plus 0.1 Å, and hollows of different stacking aren't told apart. Wavenumbers are with the slab held still, so by the reduced mass the stretch of a bond to one of its atoms is too low, by up to about half where that atom is much the lighter.", "search": "The learned potential PET-MAD relaxed 112 starts, which were made by docking it at random sites. It then tried 96 changes to the lowest. Another learned potential relaxed 144 more starts. DFT relaxed 4 of the proposed structures.", "known_errors": ["Against 9 binding energies of H, O and small molecules on Ru, Rh and Ir, derived from measurements, the mean absolute error was 0.33 eV (29% of the mean size) in rev-vdW-DF2, 0.49 (43%) in r²SCAN+rVV10, 0.33 (29%) in optB88-vdW and 0.29 (25%) in RPBE. In rev-vdW-DF2, all of them were too strong. RPBE's error is mostly that of NH₃ and two alkanes, which it binds too weakly or not at all. In rev-vdW-DF2, 7 differences between them of over 0.2 eV (0.61 on average) were 25% off, and 100% had the right sign. So rev-vdW-DF2 missed our pass mark (0.2 eV and 25%, with differences under 50% off and 85% right in sign). Trends between faces are barely tested. No measured case had a halogen, a precursor or a large ligand, or was on Mo or a compound.", "In all 26 whole reactions that were checked against tabulated enthalpies (of metal halides, carbonyls and RuO₄), all four methods put the way from the gaseous precursor to the film too far uphill, by a mean 1.6 to 1.9 eV a molecule (47% to 57% of the mean size). Their spread doesn't show this error, and how it's shared among the steps is unknown.", "A random 75 early fragments were searched again, about three times as hard and from another seed. In rev-vdW-DF2 that found a state over 0.1 eV lower (3% of a mean formation energy) in 6 of them, by at most 0.8 eV. The larger ones among them had had about 50 to 65 starts on PET-MAD, where later ones have 112."], "first_starts_that_became_something_else_on_PET-MAD": {"TiH(cyclo[CCCHCHCH])*": 3, "TiH(cyclo[CCHCCHCH])*": 1}, "formation_energy_eV": {"reaction": "Ti(solid) + 5 CH4(g) → Ti(cyclo[CCHCHCHCH])* + 8 H2(g)", "rev-vdW-DF2": 3.57, "r²SCAN+rVV10": 4.12, "optB88-vdW": 3.62, "RPBE": 5.12, "range": "1.55 eV, 38% of their mean size (0.55 eV without RPBE)", "signs": "agree"}, "in_rev-vdW-DF2": {"bonded": "Ti to 3 Si and 3 Ti; C to 1 Si", "bonds_to_the_slab_Å": {"Ti1–Si(s)": [2.43, 2.43, 2.53], "Ti1–Ti(s)": [2.92, 2.92, 3.36], "C2–Si(s)": [1.89]}, "own_bonds_Å": {"Ti1–C2": 2.37, "Ti1–C3": 2.33, "C2–C3": 1.45, "Ti1–C5": 2.33, "C3–C5": 1.43, "Ti1–C7": 2.33, "C5–C7": 1.42, "Ti1–C9": 2.33, "C2–C9": 1.45, "C7–C9": 1.43}, "bader_charge_e": -0.15, "bader_charges_e": {"Ti1": 1.15, "C2": -0.87, "C3": -0.2, "C5": -0.14, "C7": -0.14, "C9": -0.21}, "work_function_eV": {"clean": 4.95, "with_it": 4.37}, "d_band_centre_of_the_bonded_atoms_when_clean_eV": 1.01, "largest_move_of_a_slab_atom_Å": 0.41, "poses_and_their_eV_above_it_on_the_structures_mesh": [["Ti to 3 Si and 3 Ti; C to 1 Si", 0.0], ["Ti to 4 Si and 2 Ti; C to 1 Si", 0.06], ["Ti to 4 Si and 2 Ti; C to 1 Si", 0.2], ["Ti to 4 Si and 1 Ti; C to 1 Si", 0.53]], "structure_Å": "Ti1 0.00 0.00 0.61; C2 1.49 1.73 1.24; C3 1.92 0.48 1.83; H4 2.90 0.02 1.68; C5 0.93 0.02 2.74; H6 1.00 -0.89 3.34; C7 -0.14 0.94 2.74; H8 -1.05 0.89 3.33; C9 0.18 1.98 1.81; H10 -0.41 2.89 1.66; Si(s) -0.09 -0.10 -1.92; Ti(s) -1.81 -2.08 -1.31; Ti(s) 2.42 0.09 -1.02; Ti(s) -0.25 2.41 -1.01; Si(s) 0.72 -2.16 -0.25; Si(s) -2.24 0.40 -0.25; Si(s) 2.45 2.83 0.06"}, "run_times": ["a search for a fragment's poses with the learned potential PET-MAD (100 atoms): 1,031 s on 16 vCPUs (Intel Xeon).", "relaxations with a learned potential, and not DFT (100 atoms): 33 s on one shared H100.", "rev-vdW-DF2 relaxation of a slab, 5 runs (90 to 100 atoms): 52 to 223 s each on 16 vCPUs (AMD EPYC, Intel Xeon).", "rev-vdW-DF2 single point on a slab, with a search for lower electronic states, 4 runs (90 to 100 atoms): 31 to 551 s each on 16 vCPUs (AMD EPYC, Intel Xeon).", "r²SCAN+rVV10 single point on a slab, with a search for lower electronic states, 2 runs (90 to 100 atoms): 119 to 807 s each on 16 vCPUs (AMD EPYC, Intel Xeon).", "optB88-vdW single point on a slab, with a search for lower electronic states, 2 runs (90 to 100 atoms): 33 to 60 s each on 16 vCPUs (AMD EPYC).", "RPBE single point on a slab, with a search for lower electronic states, 2 runs (90 to 100 atoms): 28 to 44 s each on 16 vCPUs (AMD EPYC).", "rev-vdW-DF2 force constants of an adsorbate by finite differences in the DFT code, 2 runs (100 atoms): 415 to 742 s each on 16 vCPUs (AMD EPYC, Intel Xeon)."]}